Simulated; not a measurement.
{"formula": "Al3BC3", "space_group": "P6_3cm", "property": "point defect", "of": {"defect": "B vacancy", "site": ["B", "4b", "1/3", "2/3", 0.2608]}, "method": {"name": "r²SCAN supercell at one k-point, searched from several starting structures in PBEsol, corrected for its size, and set against HSE06's band edges", "program": "VASP 6.6.1, with our DFT code for the band edges and the permittivity, and pydefect 0.10.1 for the correction"}, "notes": ["The remaining notes are on the crystal's structure and ground state.", "The gap in r²SCAN is typically 20 to 30% too narrow, by our tests."], "caution": "Some of these results are doubtful; see the notes after them.", "values": {"host_band_gap_eV": 2.58, "stable_charges": [3, 2, 1, 0, -1, -2, -3], "further_charges_may_be_stable": true, "transition_levels": [{"charges": "+3/+2", "above_valence_band_eV": 0.49, "below_conduction_band_eV": 2.08}, {"charges": "+2/+1", "above_valence_band_eV": 0.72, "below_conduction_band_eV": 1.86}, {"charges": "+1/0", "above_valence_band_eV": 1.08, "below_conduction_band_eV": 1.5}, {"charges": "0/-1", "above_valence_band_eV": 1.34, "below_conduction_band_eV": 1.23}, {"charges": "-1/-2", "above_valence_band_eV": 1.85, "below_conduction_band_eV": 0.73}, {"charges": "-2/-3", "above_valence_band_eV": 2.36, "below_conduction_band_eV": 0.22}], "formation_energy_with_fermi_level_at_valence_band_top_eV": {"+3": 1.19, "+2": 1.68, "+1": 2.39, "0": 3.47, "-1": 4.81, "-2": 6.66, "-3": 9.02}, "formation_energy_with_fermi_level_in_mid_gap_eV": 3.47, "growth_for_these_energies": {"favours_the_defect": "most", "chemical_potentials_from_elements_at_0_K_eV": {"B": -0.38}, "in_equilibrium_with": ["elemental C", "solid Al₄C₃ from the Materials Project"]}, "opposite_growth": {"chemical_potentials_from_elements_at_0_K_eV": {"B": -0.09}, "in_equilibrium_with": ["solid B₄C from the Materials Project", "solid Al₃BC from our own calculations"], "adds_to_formation_energy_eV": 0.29}, "unpaired_electrons": {"+3": 0, "+2": 1, "+1": null, "0": 1, "-1": 0, "-2": 1, "-3": 0}, "capture_of_a_carrier": {"charge_before": -1, "captures": "hole", "zero_phonon_line_eV": 1.34, "relaxation_energy_eV": 0.54, "mean_phonon_energy_meV": 66, "huang_rhys_factor": 8.2, "classical_barrier_to_nonradiative_capture_eV": 0.29, "emission_peak_if_radiative_eV": 0.8, "emission_width_at_300_K_eV": 0.48}}, "structure": {"cell": {"a": 5.901, "c": 15.854}, "sites": [["Al", "2a", 0, 0, 0], ["Al", "4b", "1/3", "2/3", 0.0288], ["Al", "6c", 0.3201, 0, 0.1442], ["Al", "6c", 0.3474, 0, 0.8894], ["B", "2a", 0, 0, 0.2767], ["B", "4b", "1/3", "2/3", 0.2608], ["C", "2a", 0, 0, 0.186], ["C", "2a", 0, 0, 0.3665], ["C", "4b", "1/3", "2/3", 0.1702], ["C", "4b", "1/3", "2/3", 0.3512], ["C", "6c", 0.3331, 0, 0.0169]], "relaxed_in": "r²SCAN", "starting_structure": "a calculated one from the Alexandria database"}, "ground_state": {"method": "r²SCAN", "program": "our DFT code", "energy_above_hull_meV_per_atom": 0, "magnetic_order": "none"}, "notes_on_the_results": {"notes": ["Charges from +3 to −3 were calculated, in a supercell of 126 atoms whose images lie 10.2 Å apart. There, at one mean-value k-point, away from Γ, VASP relaxed 30 defect structures with PBEsol, and then, with r²SCAN, the best at each charge that the defect held. A relaxation stops, often at its first step in the second functional, once it is predicted to gain under 4 meV more in the first or 8 meV in the second, and that gain is counted. One that runs out of steps may have up to 50 meV left. The size correction (after Kumagai and Oba) uses a static permittivity of 8.8 to 16.7 by axis. Of two sites it is on the one that is lowest at a charge of −3, by 0.25 eV in PBEsol. Its other charges were started only there, and on another site its levels may differ.", "Aligned by the mean electrostatic potential, HSE06's valence-band top lies 0.43 eV below r²SCAN's, and its conduction-band bottom 0.04 eV above r²SCAN's, whose gap is 2.10 eV with the supercell's settings. Unless it is said below, a deep level stays put while those edges move, so its depth changes by that edge's shift.", "At a charge of −3, its 2 nearest C (at first 1.43 Å away) move by 0.2 to 0.4 Å outwards. At a charge of −2, with one unpaired electron and 68% of the atoms' spin on two C, its 2 nearest C (at first 1.43 Å away) move by 0.1 to 0.3 Å outwards. At a charge of −1, its 2 nearest C (at first 1.43 Å away) move by 0.4 to 0.6 Å inwards, and two C have formed a bond of 1.79 Å. At a charge of 0, with one unpaired electron and 52% of the atoms' spin on two C, its 2 nearest C (at first 1.43 Å away) move by 0.5 to 0.7 Å inwards, and two C have formed a bond of 1.58 Å. At a charge of +1, with two unpaired electrons and 51% of the atoms' spin on two C, its 2 nearest C (at first 1.43 Å away) move by 0.6 to 0.8 Å inwards, and two C have formed a bond of 1.46 Å.", "At a charge of −1 the defect can capture a hole from the valence-band top, which frees 1.34 eV. The atoms then move, by 1.2 amu^½ Å in mass-weighted distance, and give 0.54 eV to phonons, so the emission peaks at 0.80 eV. Of that relaxation, 0.12 eV is the correction for the cell's size, mostly for the ions' polarisation beyond it. The motion and its forces are only those within the cell. By the forces that set off that motion, the phonons' mean energy is 66 meV, and so the Huang–Rhys factor is 8.2. That makes the band 0.45 eV wide at half its height in the cold, and 0.48 eV at 300 K. The two states' parabolas cross 0.29 eV up, which is the classical barrier to capture without light. Any error in HSE06's gap passes into these energies. Stiff modes rule the phonons' mean energy, so the Huang–Rhys factor is a lower bound. In our tests in GaN, this method's emission peaks were 0.15 to 0.9 eV too low.", "At a charge of −1 or above, the vacancy's holes can bond the anions around it in many ways. So further starting structures brought those anions together, or moved one towards the empty site. The most promising new structures, if any, were also relaxed in r²SCAN, and count where it finds them clearly lower. A still lower one isn't ruled out. The spin isn't settled, since with no unpaired electrons the charge of +1 lies only about 0.14 eV higher than with two. That near the conduction-band bottom, and at so high a charge, (−2/−3) may not lie in the gap at all, given the error of the correction for the cell's size.", "With the Fermi level at the valence-band top, C on B's site and a distant vacancy of C together cost 0.7 eV less, so there this vacancy may turn into such a pair.", "The charge +2 is stable by only 0.11 eV, which is within this method's error, so it may not be stable at all. Its structure at a charge of +3 and +2 isn't described here, and may differ by bonds that are broken or made. Each charge's spin was chosen at a k-point that splits degenerate levels, and in PBEsol unless another came close there, so a higher one may be the true one. HSE06 often makes so wide a gap too narrow, by a few tenths of an eV or, in the widest, by over 2 eV, so levels may lie further from one edge or both than is given, and one just inside the true gap may be missed. The edges' error also passes into the formation energies of charged states, and of those with a shallow or localised carrier."], "on_the_method": {"known_error": "This sort of defect wasn't checked systematically, but donors' levels deeper than 0.1 eV were 0.4 eV from measured ones on average, and anion vacancies' 0.6 eV; formation energies were 0.5 eV off for Schottky and Frenkel pairs, nearly all in halides, and a like calculation of neutral oxygen vacancies was 0.8 eV off."}}, "run_times": {"this_property": ["Our DFT code, r²SCAN single point (42 atoms, 32 k-points): 20 s on 4 vCPUs (Intel Xeon).", "Our DFT code, HSE06 single point with band energies (42 atoms, 32 k-points, bands at 1 k-point): 2.8 min on 16 vCPUs (Intel Xeon).", "Our DFT code, r²SCAN single point with band energies (42 atoms, 50 k-points, bands at 4 k-points): 18 s on 16 vCPUs (Intel Xeon).", "Our DFT code, r²SCAN DFPT Γ-point phonons, permittivity and Born charges with their ground state (42 atoms, 50 k-points, further k-points of its own for the field's response): 4.0 min on 16 vCPUs (Intel Xeon).", "pydefect, finite-size charge corrections, 39 runs: 2 to 7 s each on 4 vCPUs (AMD EPYC), summing to 2.5 min.", "Its runs, timed or not, include those on the perfect crystal, and any on an element, but not those behind its hull of competing phases."]}}